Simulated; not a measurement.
{"formula": "Sr2ScMoO6", "space_group": "P2_1/c", "property": "Bader charges", "method": {"name": "r²SCAN+U (U = 2.7 eV on Mo), with Bader's analysis of the density", "program": "our DFT code", "known_error": "In our tests on over 100 crystals, our DFT code's and VASP's mean charges of an element differed by 0.01 e in the median, and by about 0.3 e at most, in perchlorates, where our DFT code's match a calculation with all the electrons."}, "notes": ["A Bader charge is not an oxidation state: in a salt it's usually smaller, and in an alloy it also counts how the atoms share the space.", "Our own script averages the atoms' charges, and gives any maximum of the density on a bond between two like atoms of a non-metal or metalloid to those atoms.", "The remaining notes are on the crystal's structure and ground state.", "The gap in r²SCAN+U may be too narrow, but a U on Mo or W can also open a gap in a crystal that is really a metal.", "r²SCAN+U can choose the wrong magnetic order, or give one to a crystal that really has none.", "A U can give moments to a compound with one d electron that really has none, as it does the metal SrVO₃, and VO₂, whose ions really pair."], "values": {"mean_charges_e": {"Sr": 1.63, "Sc": 2.08, "Mo": 2.66, "O": -1.33}, "mean_basin_volumes_Å3": {"Sr": 16.0, "Sc": 8.1, "Mo": 9.1, "O": 13.3}}, "structure": {"cell": {"a": 5.652, "b": 5.655, "c": 9.889, "beta": 125.17}, "sites": [["Sr", "4e", 0.2508, 0.0213, 0.7517], ["Sc", "2a", 0, 0, 0], ["Mo", "2d", 0.5, 0, 0.5], ["O", "4e", 0.2085, 0.2055, 0.4759], ["O", "4e", 0.2591, 0.7212, 0.4725], ["O", "4e", 0.3063, 0.008, 0.255]], "relaxed_in": "r²SCAN+U (U = 2.7 eV on Mo)", "starting_structure": "a calculated one from the Alexandria database"}, "ground_state": {"method": "r²SCAN+U", "program": "our DFT code", "energy_above_hull_meV_per_atom": 0, "magnetic_order": "ferromagnetic"}, "run_times": {"this_property": ["Our DFT code, r²SCAN+U single point with Bader charges (20 atoms, 160 k-points, spin-polarised): 35 s on 16 vCPUs (AMD EPYC)."]}}